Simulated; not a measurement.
{"title": "BH₂* + H* → BH* + H₂(g), at neighbouring atoms of two dimers in one row (Si–BH₂ and Si–H) on otherwise H-covered Si(001)-2×1", "sort": "elimination from an adsorbed fragment", "process": "epitaxy on Si from the vapour, or its doping, pretreatment or contamination", "equation": "BH₂* + H* → BH* + H₂(g)", "surface": "H-covered Si(001)-2×1: rows of dimers, eight to a cell. Each dangling bond bears H, except at the reacting site. The site is neighbouring atoms of two dimers in one row (Si and Si), of which the first bears BH₂ and the second H. In the equation, * marks a group on the surface.", "series": [{"series": "elimination from an adsorbed fragment, as the reaction changes (crystal: Si; face: (001)-2×1; cover of the other sites: H; site: neighbouring atoms of two dimers in one row)", "what_changes": "the reaction", "here": "BH₂* + H* → BH* + H₂(g), at neighbouring atoms of two dimers in one row (Si–BH₂ and Si–H)"}, {"series": "elimination from an adsorbed fragment, as the site changes (reaction: BH₂* + H* → BH* + H₂(g); crystal: Si; face: (001)-2×1; cover of the other sites: H)", "what_changes": "the site", "here": "at neighbouring atoms of two dimers in one row (Si–BH₂ and Si–H)"}, {"series": "elimination from an adsorbed fragment, as the crystal changes (reaction: BH₂* + H* → BH* + H₂(g); face: (001)-2×1; cover of the other sites: H; site: neighbouring atoms of two dimers in one row)", "what_changes": "the crystal", "here": "Si, at neighbouring atoms of two dimers in one row (Si–BH₂ and Si–H)"}, {"series": "elimination from an adsorbed fragment, as the site's atoms change (reaction: BH₂* + H* → BH* + H₂(g); crystal: Si; face: (001)-2×1; cover of the other sites: H; site: neighbouring atoms of two dimers in one row)", "what_changes": "the site's atoms", "here": "at neighbouring atoms of two dimers in one row (Si–BH₂ and Si–H)"}], "method": {"slab": "The slab has 7 atomic layers, and was built at the bulk's r²SCAN+rVV10 lattice constants. Its lowest two layers are held, as is the underside's ending of H. The top's reconstruction and cover were chosen, and weren't tested against others. For this record DFT relaxed all but the 64 held atoms of the slab's 162 (BSi₁₁₂H₄₉), in a periodic cell of 15.37 by 15.37 Å at 90° (2.36 nm²) that is 27.5 Å high.", "dft": "Plane-wave PAW DFT in our DFT code, with a cutoff of 510 eV (around which the plane waves fade out), the single k-point (0.25, 0.25), Gaussian smearing of 0.02 eV and a dipole correction. Each gas is one molecule in a box, at the same cutoff. Structures were converged on r²SCAN+rVV10's own forces, to 0.03 eV/Å unless a doubt says otherwise, by our optimiser, in which a learned potential only chooses the next point. Each energy is then a single point with a search for lower electronic states, magnetic ones included. The values in HSE06-D3(BJ), rev-vdW-DF2, RPBE and ωB97M-V are such single points on r²SCAN+rVV10's structures, and not those methods' own minima or saddles. RPBE has no dispersion term, so can put a state that dispersion binds, as it does a large adsorbed molecule, far too high.", "search": "Paths were searched with the potential PET-MAD (PET-MAD-S 1.6, learned from r²SCAN without spin), with D3(BJ) added. From 4 choices of reacting atoms it relaxed 287 poses with the bonds half made, tried to climb from 7 of them to saddles, and drove the bonds from 30 other starts, and found 15 paths, repeats included. The choices were of these sorts: the group's H leaves with the other site's H; the group's H leaves with the other site's H, and its B atom bonds to that site. 3 of the lowest paths were then tried in DFT. A path, or another reaction altogether, may exist.", "zero_point_terms": "They are harmonic, from the vibrations of 10 atoms at and around the reacting bonds, with all the others held. Each is for r²SCAN+rVV10's own states, and needn't suit a method whose value is between others."}, "known_errors": ["This sort of step hasn't been checked against measurements. Where 17 of our saddles' energies from the gas were set against experiments, mostly for small molecules on silicon and metals, r²SCAN+rVV10 was off by 0.38 eV on average (70% of their mean size), and too low in 16. On the same structures the error was 0.30 eV (55%) in rev-vdW-DF2, 0.28 eV (51%) in RPBE.", "In 94 random steps of this kind, a second search with two to four times the tries found a path more than 0.1 eV lower, or one with no barrier, in 6, where barriers averaged 1.0 eV. Six slower ones hadn't ended, and neither search can find a mechanism that wasn't among its routes.", "On our structures, mostly of non-metals, VASP's single points repeated 133 of r²SCAN+rVV10's barriers to 0.008 eV on average (1% of their mean size), and 159 reaction energies to 0.012 eV (1%). A finer k-mesh moved such values by under 0.01 eV on average (under 1%), and by 0.17 eV at most.", "Energies are electronic ones, extrapolated to no smearing, with no zero-point, thermal or entropy terms and no spin–orbit coupling. They hold for this slab and coverage, and the slab's size wasn't varied for this case."], "reacting_bonds": {"where_the_product's_search_began": "the group's H leaves with the other site's H", "bonds_to_form": ["H161–H159"], "bonds_to_break": ["B160–H161", "Si15–H159"]}, "outcome": "No path for this step was found, so the barrier is unknown. One search ended thus: “It reacted in another way first.” The product is the lowest that a separate search with the potential found, relaxed by DFT.", "values": [{"quantity": "barrier", "definition": "No path was found.", "eV": null}, {"quantity": "reaction energy", "definition": "The energy of the products apart less that of the surface before the step. It's negative where the step releases energy.", "eV": {"r²SCAN+rVV10": 1.07, "HSE06-D3(BJ)": 1.19, "rev-vdW-DF2": 0.96, "RPBE": 0.8, "ωB97M-V": 1.32}, "agreement": "The slab's 4 methods with dispersion agree on the sign, and span 0.36 eV, or 34% of r²SCAN+rVV10's value. RPBE, without dispersion, has the same sign as r²SCAN+rVV10.", "zero_point_term_to_add_eV": {"r²SCAN+rVV10": -0.17}}], "states": {"about": "All of these are r²SCAN+rVV10's, unless a key names another method. An atom's number is its place in the cell, and a bonded neighbour is any atom within about 1.3 times the sum of the covalent radii, which at a saddle can be a mere contact. Energies count from the surface before the step, with any arriving gas far away. Stiff vibrations are the harmonic ones above 1300 cm⁻¹, of the atoms around the reacting bonds alone. Bader's charges are left out where their basins were doubtful, and on a slab with covalent bonds between like atoms, where their signs can mislead. Löwdin's are on another scale, and are too positive by the electrons that their orbitals miss, as their mean shows. A slab's gap and edges are those of the whole thin slab at its k-points, surface states and underside included, so they aren't the material's own. Those points omit Γ, so they can overstate even the slab's gap, and serve only to compare states. Where a molecule has no bound empty level, its LUMO is a state of its box. The dipole is the whole cell's, and is positive where its positive end is on top.", "in_order": [{"state": "the surface before the step", "is": "a minimum", "energy_eV": 0.0, "lengths_Å": {"H161–H159": 3.61, "B160–H161": 1.2, "Si15–H159": 1.49}, "stiff_vibrations_per_cm": [2159, 2189, 2545, 2655], "bonded_neighbours_Å": {"Si15": "H159 1.49, Si31 2.34, Si27 2.37, Si16 2.41", "H159": "Si15 1.49", "B160": "H162 1.19, H161 1.20, Si11 1.92, Si27 2.44", "H161": "B160 1.20"}, "loewdin_charges_e": {"Si15": 0.19, "H159": -0.04, "B160": -0.41, "H161": 0.06, "mean of all atoms": 0.04}, "gap_eV": {"r²SCAN+rVV10": 1.88, "HSE06-D3(BJ)": 2.34}, "band_edges_from_the_vacuum_eV": {"r²SCAN+rVV10": {"highest_filled": -5.43, "lowest_empty": -3.54}, "HSE06-D3(BJ)": {"highest_filled": -5.68, "lowest_empty": -3.33}}, "dipole_e_Å": 0.12}, {"state": "the surface after the step", "is": "a minimum", "stiff_vibrations_per_cm": [2155, 2554], "bonded_neighbours_Å": {"Si15": "B160 2.00, Si16 2.39, Si31 2.42, Si27 2.43", "B160": "H162 1.20, Si11 2.00, Si15 2.00, Si27 2.13"}, "loewdin_charges_e": {"Si15": 0.22, "B160": -0.56, "mean of all atoms": 0.04}, "gap_eV": {"r²SCAN+rVV10": 1.91, "HSE06-D3(BJ)": 2.34}, "band_edges_from_the_vacuum_eV": {"r²SCAN+rVV10": {"highest_filled": -5.43, "lowest_empty": -3.52}, "HSE06-D3(BJ)": {"highest_filled": -5.65, "lowest_empty": -3.31}}, "dipole_e_Å": 0.12, "other_bonds_since_the_reactants": "Si15–B160 formed"}, {"state": "the leaving gas", "is": "a molecule of H₂", "lengths_Å": {"H161–H159": 0.74}, "stiff_vibrations_per_cm": [4430], "bonded_neighbours_Å": {"H159": "H161 0.74", "H161": "H159 0.74"}, "loewdin_charges_e": {"H159": 0.04, "H161": 0.04, "mean of all atoms": 0.04}, "homo_lumo_gap_eV": {"r²SCAN+rVV10": 10.91, "HSE06-D3(BJ)": 11.49}}]}, "structures": {"about": "Positions in Å of the reacting groups and the atoms that hold them, with the vacuum along +z. The slab is periodic in its plane, so two bonded atoms may be printed a cell apart. The minima and saddles are r²SCAN+rVV10's.", "the surface before the step": "Si11 8.48 7.56 15.03; Si15 8.40 11.60 14.99; Si16 10.81 11.54 14.99; Si27 7.75 9.62 13.85; Si31 7.80 13.48 13.72; H159 7.88 11.74 16.37; B160 7.34 8.70 16.07; H161 6.15 8.60 15.95; H162 7.81 9.46 16.86", "the surface after the step": "Si11 8.47 7.89 15.04; Si15 8.47 11.33 15.04; Si16 10.86 11.49 14.96; Si27 7.79 9.61 13.47; Si31 7.77 13.34 13.89; B160 7.62 9.61 15.59; H162 6.43 9.61 15.77"}, "run_times": ["relaxations with the learned potential PET-MAD and D3(BJ) (162 atoms): 127 s on 8 vCPUs (AMD EPYC).", "search for the step's paths with the learned potential PET-MAD and D3(BJ), 2 runs (162 atoms): 5,262 to 6,745 s each on 16 vCPUs (AMD EPYC).", "r²SCAN+rVV10 relaxation in our DFT code, with the learned potential PET-MAD choosing the steps, 2 runs (160 to 162 atoms): 99 to 193 s each on 16 vCPUs (AMD EPYC).", "r²SCAN+rVV10 single point in our DFT code, with a search for lower electronic states, 3 runs (160 to 162 atoms): 146 to 367 s each on 16 vCPUs (AMD EPYC).", "r²SCAN+rVV10 search for saddles and their ends in our DFT code, with the learned potential PET-MAD choosing the steps, 2 runs (162 atoms): 14,466 to 14,957 s each on 16 vCPUs (AMD EPYC).", "search for the lowest product with the learned potential PET-MAD and D3(BJ) (162 atoms): 283 s on 16 vCPUs (AMD EPYC).", "r²SCAN+rVV10 relaxation of a molecule in our DFT code, with the learned potential PET-MAD choosing the steps (2 atoms): 25 s on 8 vCPUs (Intel Xeon).", "r²SCAN+rVV10 single point of a molecule in our DFT code, with a search for lower electronic states (2 atoms): 30 s on 8 vCPUs (AMD EPYC 9755).", "rev-vdW-DF2 single point of a molecule in our DFT code, with a search for lower electronic states (2 atoms): 16 s on 8 vCPUs (Intel Xeon).", "RPBE single point of a molecule in our DFT code, with a search for lower electronic states (2 atoms): 14 s on 8 vCPUs (Intel Xeon).", "HSE06-D3(BJ) single point of a molecule in our DFT code, with a search for lower electronic states (2 atoms): 14 s on 8 vCPUs (Intel Xeon).", "ωB97M-V single point of a molecule in our DFT code, with a search for lower electronic states (2 atoms): 41 s on 8 vCPUs (Intel Xeon).", "rev-vdW-DF2 single point in our DFT code, with a search for lower electronic states, 2 runs (160 to 162 atoms): 152 to 157 s each on 16 vCPUs (AMD EPYC, AMD EPYC 9755).", "RPBE single point in our DFT code, with a search for lower electronic states, 2 runs (160 to 162 atoms): 94 to 112 s each on 16 vCPUs (AMD EPYC 9755, Intel Xeon 6975P-C).", "HSE06-D3(BJ) single point in our DFT code, with a search for lower electronic states, 2 runs (160 to 162 atoms): 22 s each on one H100.", "ωB97M-V single point in our DFT code, with a search for lower electronic states, 2 runs (160 to 162 atoms): 76 to 83 s each on one H100.", "r²SCAN+rVV10 force constants by finite differences in our DFT code, 2 runs (160 to 162 atoms): 1,430 to 2,383 s each on 16 vCPUs (Intel Xeon).", "r²SCAN+rVV10 force constants by finite differences in our DFT code (2 atoms): 40 s on 8 vCPUs (AMD EPYC 9755)."]}